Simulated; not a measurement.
{"formula": "K3TlPa2Te6", "space_group": "C2/m", "property": "altermagnetism and spin splitting", "method": {"name": "r²SCAN+rVV10", "program": "dft", "known_error": "Its classing of a given order agreed with a second analysis for all 137 antiferromagnets in our tests, so it is as sure as the calculated order and structure."}, "notes": ["These values belong to the calculated collinear order, which may well not be the real one, and another order would have others.", "The values leave out spin–orbit coupling.", "The remaining notes are on the crystal's structure and ground state.", "Few compounds of Pa have been made, so a missing competing phase is likelier than usual.", "A partly filled 5f shell has several states in r²SCAN, and a calculation can end in one that is up to 0.1 eV per atom above the lowest, with another gap and another ranking of the magnetic orders.", "The moments on protactinium are the spins alone, without the orbital moment, which opposes the spin and is usually as large or larger. The real moments on protactinium, and their order, may be quite different, or they may vanish.", "With moments on an open 5f shell, the gap in r²SCAN+rVV10 was typically one to two thirds of HSE06's in our tests, both without spin–orbit coupling, which may narrow them.", "With spin–orbit coupling a gap in r²SCAN+rVV10 is usually too narrow, so it needn't be nearer the real one than the gap without.", "r²SCAN+rVV10 can choose the wrong magnetic order, or give one to a crystal that really has none."], "caution": "The crystal's structure or ground state is in some doubt; see the notes after the results.", "structure": {"cell": {"a": 20.693, "b": 4.591, "c": 9.804, "beta": 104.02}, "sites": [["K", "2a", 0, 0, 0], ["K", "4i", 0.3462, 0, 0.6619], ["Tl", "2c", 0, 0, 0.5], ["Pa", "4i", 0.3344, 0, 0.1672], ["Te", "4i", 0.173, 0, 0.6245], ["Te", "4i", 0.1756, 0, 0.0618], ["Te", "4i", 0.4805, 0, 0.2409]], "relaxed_in": "r²SCAN+rVV10", "starting_structure": "a calculated one from the Alexandria database"}, "values": {"is_altermagnet": false, "largest_spin_moment_within_a_sphere_μB": 1.04}, "ground_state": {"method": "r²SCAN+rVV10", "program": "dft", "energy_above_hull_meV_per_atom": 30, "magnetic_order": "antiferromagnetic"}, "notes_on_the_results": {"notes": ["In the calculated order, spins are opposed in all of the Pa–Pa pairs at 4.59 Å and in half at 4.76 Å. The real crystal's pattern can be another.", "It isn't an altermagnet, since a translation takes one spin's atoms to the other's, which makes the two spins' bands the same at every k-point. None of the orders that were searched is one.", "The remaining notes are on the crystal's structure and ground state.", "The ground state's band edges weren't searched for again with spin–orbit coupling, so its gap with that may be too wide."]}}